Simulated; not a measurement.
{"formula": "Ca2BiMnO6", "space_group": "Cmc2_1", "property": "band gap and magnetic moments under pressure", "method": {"name": "r²SCAN+U (U = 1.7 eV on Mn), from cells of slightly less and more volume with the shape and atoms relaxed, at 0 K", "program": "dft", "known_error": "In our tests of r²SCAN on nine mostly stiff crystals without moments, the gap's dE/d ln V was on average 1.0 eV from the measured one and its dE/dP 7 meV per GPa, though a soft crystal's error per GPa can be many times that, and those tests say nothing of a magnet's slopes."}, "notes": ["The slopes leave out spin–orbit coupling, which can change them.", "The remaining notes are on the crystal's structure and ground state.", "In our tests on oxides, the gap in r²SCAN with a U missed measured ones by 0.5 eV on average, and was about as often too wide as too narrow.", "r²SCAN+U can choose the wrong magnetic order, or give one to a crystal that really has none."], "values": {"gap_slope_with_pressure_meV_per_GPa": -41.7, "gap_slope_with_log_volume_eV": 2.8, "least_direct_gap_slope_with_log_volume_eV": 1.92, "log_moment_slope_with_log_volume": 0.08, "hydrostatic_bulk_modulus_GPa": 67.1}, "structure": {"cell": {"a": 8.851, "b": 11.848, "c": 5.533}, "sites": [["Ca", "8b", 0.196, 0.1057, 0], ["Bi", "4a", 0, 0.4088, 0.0123], ["Mn", "4a", 0, 0.1835, 0.4508], ["O", "4a", 0, 0.0531, 0.319], ["O", "4a", 0, 0.183, 0.7558], ["O", "8b", 0.1523, 0.4967, 0.7515], ["O", "8b", 0.1551, 0.2453, 0.3307]], "relaxed_in": "r²SCAN+U (U = 1.7 eV on Mn)", "starting_structure": "a calculated one from the Open Quantum Materials Database"}, "ground_state": {"method": "r²SCAN+U", "program": "dft", "energy_above_hull_meV_per_atom": 44, "band_gap_eV": 1.86, "band_gap_with_spin_orbit_eV": 1.87, "magnetic_order": "ferromagnetic"}, "notes_on_the_results": {"notes": ["With 2% less and more volume (steps of 0.02 in ln V), and the shape and atoms relaxed, in the same magnetic order, the pressure changes by +1.46 and −1.23 GPa, which is a bulk modulus of 67.1 GPa. Each 1% of volume changes a by 0.31%, b by 0.59% and c by 0.10%.", "The r²SCAN+U gap changes by −57 meV when squeezed and by +55 meV when stretched, so dE/d ln V is 2.80 eV and dE/dP is −41.7 meV per GPa.", "The least direct gap changes by −41 meV when squeezed and by +35 meV when stretched, so its dE/d ln V is 1.92 eV and its dE/dP is −28.7 meV per GPa.", "The integral of the spin density's size, which is 0.23 μB per atom, changes by −0.17% when squeezed and by +0.16% when stretched, so d ln m/d ln V is 0.08. The net moment doesn't change."]}, "run_times": {"this_property": ["r²SCAN+U relaxation in a fixed cell, 6 runs (20 atoms, 175 k-points, spin-polarised): from 49 s (4 steps) to 2.1 min (5 steps) on 16 vCPUs (AMD EPYC), summing to 8.9 min.", "r²SCAN+U single point with band energies, 3 runs (20 atoms, 175 k-points, bands at 45 k-points, spin-polarised): 42 to 45 s each on 16 vCPUs (AMD EPYC), summing to 2.2 min.", "Together these used 3.0 vCPU-hours."]}}